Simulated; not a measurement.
{"fragment": "BN", "formula": "BN", "face": "Mo(110)", "about": "Part of a survey of atoms and small clusters of C, B, Si and P, some with N or O, which a precursor or co-reactant might leave in the thermal atomic layer deposition of Mo on itself. The slab was cut from the crystal at rev-vdW-DF2's lattice (a = 3.149 Å), and is 6.7 Å thick, with its lowest 50% of atoms held. In rev-vdW-DF2's tests of this slab with Cl, CO and an adatom, a finer k-mesh than the energies' moved an energy of adsorption by up to 0.03 eV (1.5%), a wider cell (where the site was the same) by 0.02 eV (0.8%), and more held layers by 0.02 eV (0.9%), where the percentages are of those energies' mean size. ", "method": "Plane-wave PAW DFT. rev-vdW-DF2 made the structures and vibrations, from starts that learned potentials proposed, and r²SCAN+rVV10, optB88-vdW and RPBE are single points on those structures. optB88-vdW is close kin to rev-vdW-DF2, so their agreement shows little, and RPBE has no dispersion, so it binds large fragments too weakly. A star marks what is adsorbed. Each fragment is alone in its cell on a clean face, where a film that grows is crowded and rough. Energies are electronic, with no zero-point energy unless they say so. The slab is Mo64, with its lowest 32 atoms held, in a cell of 1.12 nm² by 22.5 Å, with a dipole correction. Its k-mesh is 2×2 shifted for structures and 3×3 for energies, which are extrapolated from a Gaussian smearing of 0.2 eV. Each energy had a search for lower electronic states. rev-vdW-DF2's also tested for a magnet, and the other methods have spin only where it found one. Free molecules and solids were relaxed in rev-vdW-DF2 too, in cells and meshes of their own, and each method has one cutoff for them and the slab. Atoms count as bonded within 1.22 times the sum of their covalent radii plus 0.1 Å, and hollows of different stacking aren't told apart. Wavenumbers are with the slab held still, so by the reduced mass the stretch of a bond to one of its atoms is too low, by up to about half where that atom is much the lighter.", "search": "The learned potential PET-MAD relaxed 40 starts, which were made by docking it at random sites. It then tried 16 changes to the lowest. Another learned potential relaxed 48 more starts. DFT relaxed 2 of the proposed structures.", "known_errors": ["Against 9 binding energies of H, O and small molecules on Ru, Rh and Ir, derived from measurements, the mean absolute error was 0.33 eV (29% of the mean size) in rev-vdW-DF2, 0.49 (43%) in r²SCAN+rVV10, 0.33 (29%) in optB88-vdW and 0.29 (25%) in RPBE. In rev-vdW-DF2, all of them were too strong. RPBE's error is mostly that of NH₃ and two alkanes, which it binds too weakly or not at all. In rev-vdW-DF2, 7 differences between them of over 0.2 eV (0.61 on average) were 25% off, and 100% had the right sign. So rev-vdW-DF2 missed our pass mark (0.2 eV and 25%, with differences under 50% off and 85% right in sign). Trends between faces are barely tested. No measured case had a halogen, a precursor or a large ligand, or was on Mo or a compound.", "No measured case had B, Si, P, a bare cluster or a C–C scission, and the error in an energy of formation grows with each atom.", "A random 75 early fragments were searched again, about three times as hard and from another seed. In rev-vdW-DF2 that found a state over 0.1 eV lower (3% of a mean formation energy) in 6 of them, by at most 0.8 eV. The larger ones among them had had about 50 to 65 starts on PET-MAD, where later ones have 112."], "formation_energy_eV": {"reaction": "BH3(g) + NH3(g) → BN* + 3 H2(g)", "rev-vdW-DF2": -2.4, "r²SCAN+rVV10": -2.43, "optB88-vdW": -2.34, "RPBE": -1.76, "range": "0.67 eV, 30% of their mean size (0.09 eV without RPBE)", "signs": "agree"}, "in_rev-vdW-DF2": {"bonded": "B to 3 Mo; N to 3 Mo", "bonds_to_the_slab_Å": {"B1–Mo(s)": [2.17, 2.28, 2.28], "N2–Mo(s)": [2.03, 2.21, 2.21]}, "own_bonds_Å": {"B1–N2": 1.38}, "bader_charge_e": -1.26, "bader_charges_e": {"B1": 0.46, "N2": -1.72}, "work_function_eV": {"clean": 4.84, "with_it": 4.92}, "d_band_centre_of_the_bonded_atoms_when_clean_eV": -0.21, "largest_move_of_a_slab_atom_Å": 0.15, "wavenumbers_cm-1": "340 357 432 453 521 1228", "poses_and_their_eV_above_it_on_the_structures_mesh": [["B to 3 Mo; N to 3 Mo", 0.0], ["B to 3 Mo; N to 3 Mo", 0.43]], "structure_Å": "B1 0.00 0.00 1.49; N2 1.12 -0.79 1.36; Mo(s) 1.48 0.95 0.03; Mo(s) -0.40 -1.71 0.03; Mo(s) -1.36 0.96 0.10; Mo(s) 2.42 -1.71 0.09"}, "run_times": ["a search for a fragment's poses with the learned potential PET-MAD (66 atoms): 64 s on 16 vCPUs (AMD EPYC).", "relaxations with a learned potential, and not DFT (66 atoms): 7 s on one shared H100.", "rev-vdW-DF2 relaxation of a slab, 3 runs (64 to 66 atoms): 29 to 61 s each on 16 vCPUs (AMD EPYC, Intel Xeon).", "rev-vdW-DF2 single point on a slab, with a search for lower electronic states, 3 runs (64 to 66 atoms): 19 to 385 s each on 16 vCPUs (AMD EPYC).", "r²SCAN+rVV10 single point on a slab, with a search for lower electronic states, 2 runs (64 to 66 atoms): 123 to 193 s each on 16 vCPUs (AMD EPYC, Intel Xeon).", "optB88-vdW single point on a slab, with a search for lower electronic states, 2 runs (64 to 66 atoms): 37 to 53 s each on 16 vCPUs (AMD EPYC).", "RPBE single point on a slab, with a search for lower electronic states, 2 runs (64 to 66 atoms): 32 to 48 s each on 16 vCPUs (AMD EPYC).", "rev-vdW-DF2 force constants of an adsorbate by finite differences in the DFT code (66 atoms): 338 s on 16 vCPUs (Intel Xeon)."]}